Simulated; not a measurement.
{"formula": "YCl4", "space_group": "C2/m", "property": "refractive index and optical absorption", "method": {"name": "r²SCAN+rVV10 by independent particles, moved to HSE06's gap, without excitons, local fields, phonons or spin–orbit coupling", "program": "dft", "known_error": "In our tests on 54 crystals with direct gaps over 1.2 eV, it missed the refractive index measured below the gap by 3% on average, while Abbe numbers were about a quarter too high, and absorption near the edge was often only half the measured."}, "notes": ["Local fields would lower the index and the absorption most for light polarised perpendicular to its layers. In our tests on four layered semiconductors, that index less the one within the layers was 0.2 to 0.6 too high, so a large birefringence may be half the real one, and a small one many times too small or of the wrong sign.", "The onsets rest on HSE06's gap, which is too narrow in such halides, and leave out excitons, which lower a real edge and so take back part of that error. In our tests on five, that gap lay from 1.5 eV under the measured edge of absorption to 0.3 above it.", "Coordinates of k are in the reciprocal axes of the conventional cell.", "The remaining notes are on the crystal's structure and ground state.", "The gap of a halide in r²SCAN+rVV10 is typically 25 to 35% too narrow, by our tests."], "caution": "Some of these results are doubtful; see the notes after them.", "values": {"refractive_index_at_long_wavelengths": 1.63, "electronic_permittivity": 2.66, "refractive_index_at_589_nm": 1.65, "refractive_index_at_589_nm_by_polarisation": {"at 32° from c": 1.61, "along b": 1.62, "at 24° from a": 1.73}, "birefringence_at_long_wavelengths": 0.103, "birefringence_at_589_nm": 0.111, "abbe_number": 40, "onset_of_direct_absorption_at_1_per_μm_eV": 4.59, "onset_above_band_gap_eV": 0.08, "onset_of_direct_absorption_at_10_per_μm_eV": 6.09, "direct_absorption_at_589_nm_per_μm": 0, "efficiency_of_an_ideal_solar_cell_0.5_μm_thick_by_direct_absorption_percent": 0.0}, "structure": {"cell": {"a": 6.966, "b": 11.914, "c": 8.256, "beta": 98.83}, "sites": [["Y", "4g", 0, 0.1686, 0], ["Cl", "4i", 0.0864, 0, 0.8145], ["Cl", "4i", 0.3739, 0, 0.5434], ["Cl", "8j", 0.1551, 0.3137, 0.8171]], "relaxed_in": "r²SCAN+rVV10", "starting_structure": "a calculated one from the Open Quantum Materials Database"}, "ground_state": {"method": "r²SCAN+rVV10", "program": "dft", "energy_above_hull_meV_per_atom": 57, "magnetic_order": "none"}, "notes_on_the_results": {"notes": ["Every transition is moved up by 1.25 eV, which makes the least direct gap 4.55 eV, as in HSE06. The band gap in HSE06 is 4.51 eV, and without phonons nothing is absorbed between the two.", "The transition across r²SCAN+rVV10's least direct gap, at a point near k = (0.49, 0.03, 0), is weak: its Kane energy 2|p|²/m is 0.02 eV, as a mean over polarisations. The first transition at that point whose mean Kane energy is 1 eV or more lies 1.88 eV higher.", "Some polarisation reaches 1 per μm at 4.55 eV, but from 4.75 to 5.65 eV none does, and only at 5.69 eV do they all. The first polarisation lies at 32° from c and the last along b, 90° apart. In between, the strongest absorption falls back to 0.00 per μm, at 4.98 eV.", "Up to 12 eV, the mean ε₂, smoothed by 0.1 eV, has peaks of 0.92 at 6.4 eV, 3.5 at 7.4 eV, 7.6 at 9.6 eV and 3.3 at 10.8 eV.", "A weaker band lies below the main absorption, and the onset at 1 per μm may be either's."]}, "run_times": {"this_property": ["HSE06 single point with band energies (10 atoms, 18 k-points, bands at 8 k-points): 13 s on 16 vCPUs (Intel Xeon).", "r²SCAN+rVV10 single point with independent-particle optics (10 atoms, 63 k-points, 108 bands, k·p interpolation between the k-points): 84 s on 4 vCPUs (Intel Xeon).", "r²SCAN+rVV10 single point with independent-particle optics (10 atoms, 63 k-points, 1 k-point for the optics, 34 empty bands): 39 s on 4 vCPUs (Intel Xeon).", "Together these used 12 vCPU-minutes."]}}